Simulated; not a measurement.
{"series": "on bare Mo(110): a precursor of Si dissociates at its bond to Cl", "what_changes": "the rest of the precursor", "about": "These values are gathered from the members' own records, and the series may have further members that aren't given here. A pair of members is compared in the methods that have both. The methods disagree on it if two put it in opposite orders, each by more than any stated margin, and it's otherwise too close to tell if one is within that margin. Signs are counted likewise. A percentage is null where the mean size is within the margin. Agreement between methods doesn't show that they're right.", "quantities": [{"quantity": "the barrier from the lowest earlier minimum on the surface to the saddle, in eV", "methods_and_checks": ["Plane-wave PAW DFT on slabs in the DFT code, with no zero-point terms. A learned potential proposed the structures, r²SCAN+rVV10 converged them, and any other method is a single point on those. This sort of step missed our check against measurements. Against 10 barriers from the gas to the dissociation of H₂, CH₄ and NH₃ on elemental metals, derived from experiments, r²SCAN+rVV10 was off by 0.34 eV on average (55% of their mean size), and too low in 9. Of 24 differences over 0.3 eV between those cases, r²SCAN+rVV10 had the right sign in 24, and was off by 0.26 eV (35%) on average. Most of the references are for a rigid face, where ours relaxes. That of H₂ on Ru is on the way in from the gas, where ours is a later saddle. No precursor was checked. RPBE has no dispersion term, so can put a state that dispersion binds, as it does a large adsorbed molecule, far too high. The methods' agreement is therefore also counted without it."], "members": [{"member": "SiCl₄", "note": "Its own record lists a doubt.", "r²SCAN+rVV10": 0.06, "rev-vdW-DF2": 0.05, "RPBE": 0.12}, {"member": "SiH₂Cl₂", "note": "Its own record lists a doubt.", "r²SCAN+rVV10": 0.01, "rev-vdW-DF2": 0.01, "RPBE": 0.02}], "agreement": {"margin": 0.03, "all methods but RPBE": {"on_each_member's_sign": {"agree": 1, "disagree": 0, "too_close_to_tell": 1}, "on_each_pair's_order": {"agree": 1, "disagree": 0}}, "all methods": {"on_each_member's_sign": {"agree": 1, "disagree": 0, "too_close_to_tell": 1}, "on_each_pair's_order": {"agree": 1, "disagree": 0}}, "rev-vdW-DF2 against r²SCAN+rVV10": {"on_each_member's_sign": {"agree": 1, "disagree": 0, "too_close_to_tell": 1}, "on_each_pair's_order": {"agree": 1, "disagree": 0}, "mean_difference": -0.005, "mean_absolute_difference_as_percent_of_the_mean_size": 14.3, "mean_absolute_difference_in_changes_between_members_as_percent_of_their_mean_size": 20.0}, "RPBE against r²SCAN+rVV10": {"on_each_member's_sign": {"agree": 1, "disagree": 0, "too_close_to_tell": 1}, "on_each_pair's_order": {"agree": 1, "disagree": 0}, "mean_difference": 0.035, "mean_absolute_difference_as_percent_of_the_mean_size": 100.0, "mean_absolute_difference_in_changes_between_members_as_percent_of_their_mean_size": 100.0}}}, {"quantity": "the largest rise on the whole way from the reactants to the products, any desorption included, in eV", "methods_and_checks": ["Plane-wave PAW DFT on slabs in the DFT code, with no zero-point terms. A learned potential proposed the structures, r²SCAN+rVV10 converged them, and any other method is a single point on those. This sort of step missed our check against measurements. Against 10 barriers from the gas to the dissociation of H₂, CH₄ and NH₃ on elemental metals, derived from experiments, r²SCAN+rVV10 was off by 0.34 eV on average (55% of their mean size), and too low in 9. Of 24 differences over 0.3 eV between those cases, r²SCAN+rVV10 had the right sign in 24, and was off by 0.26 eV (35%) on average. Most of the references are for a rigid face, where ours relaxes. That of H₂ on Ru is on the way in from the gas, where ours is a later saddle. No precursor was checked. RPBE has no dispersion term, so can put a state that dispersion binds, as it does a large adsorbed molecule, far too high. The methods' agreement is therefore also counted without it."], "members": [{"member": "SiCl₄", "note": "Its own record lists a doubt.", "r²SCAN+rVV10": 0.06, "rev-vdW-DF2": 0.05, "RPBE": 0.66}, {"member": "SiH₂Cl₂", "note": "Its own record lists a doubt.", "r²SCAN+rVV10": 0.01, "rev-vdW-DF2": 0.01, "RPBE": 0.02}], "agreement": {"margin": 0.03, "all methods but RPBE": {"on_each_member's_sign": {"agree": 1, "disagree": 0, "too_close_to_tell": 1}, "on_each_pair's_order": {"agree": 1, "disagree": 0}}, "all methods": {"on_each_member's_sign": {"agree": 1, "disagree": 0, "too_close_to_tell": 1}, "on_each_pair's_order": {"agree": 1, "disagree": 0}}, "rev-vdW-DF2 against r²SCAN+rVV10": {"on_each_member's_sign": {"agree": 1, "disagree": 0, "too_close_to_tell": 1}, "on_each_pair's_order": {"agree": 1, "disagree": 0}, "mean_difference": -0.005, "mean_absolute_difference_as_percent_of_the_mean_size": 14.3, "mean_absolute_difference_in_changes_between_members_as_percent_of_their_mean_size": 20.0}, "RPBE against r²SCAN+rVV10": {"on_each_member's_sign": {"agree": 1, "disagree": 0, "too_close_to_tell": 1}, "on_each_pair's_order": {"agree": 1, "disagree": 0}, "mean_difference": 0.305, "mean_absolute_difference_as_percent_of_the_mean_size": 871.4, "mean_absolute_difference_in_changes_between_members_as_percent_of_their_mean_size": 1180.0}}}, {"quantity": "the saddle's energy from the gas, in eV", "methods_and_checks": ["Plane-wave PAW DFT on slabs in the DFT code, with no zero-point terms. A learned potential proposed the structures, r²SCAN+rVV10 converged them, and any other method is a single point on those. This sort of step missed our check against measurements. Against 10 barriers from the gas to the dissociation of H₂, CH₄ and NH₃ on elemental metals, derived from experiments, r²SCAN+rVV10 was off by 0.34 eV on average (55% of their mean size), and too low in 9. Of 24 differences over 0.3 eV between those cases, r²SCAN+rVV10 had the right sign in 24, and was off by 0.26 eV (35%) on average. Most of the references are for a rigid face, where ours relaxes. That of H₂ on Ru is on the way in from the gas, where ours is a later saddle. No precursor was checked. RPBE has no dispersion term, so can put a state that dispersion binds, as it does a large adsorbed molecule, far too high. The methods' agreement is therefore also counted without it."], "members": [{"member": "SiCl₄", "note": "Its own record lists a doubt.", "r²SCAN+rVV10": -0.71, "rev-vdW-DF2": -0.6, "RPBE": 0.66}, {"member": "SiH₂Cl₂", "note": "Its own record lists a doubt.", "r²SCAN+rVV10": -2.86, "rev-vdW-DF2": -2.56, "RPBE": -1.62}], "agreement": {"margin": 0.03, "all methods but RPBE": {"on_each_member's_sign": {"agree": 2, "disagree": 0}, "on_each_pair's_order": {"agree": 1, "disagree": 0}}, "all methods": {"on_each_member's_sign": {"agree": 1, "disagree": 1}, "on_each_pair's_order": {"agree": 1, "disagree": 0}}, "rev-vdW-DF2 against r²SCAN+rVV10": {"on_each_member's_sign": {"agree": 2, "disagree": 0}, "on_each_pair's_order": {"agree": 1, "disagree": 0}, "mean_difference": 0.205, "mean_absolute_difference_as_percent_of_the_mean_size": 11.5, "mean_absolute_difference_in_changes_between_members_as_percent_of_their_mean_size": 8.8}, "RPBE against r²SCAN+rVV10": {"on_each_member's_sign": {"agree": 1, "disagree": 1}, "on_each_pair's_order": {"agree": 1, "disagree": 0}, "mean_difference": 1.3, "mean_absolute_difference_as_percent_of_the_mean_size": 73.1, "mean_absolute_difference_in_changes_between_members_as_percent_of_their_mean_size": 6.0}}}, {"quantity": "the adsorption energy, in eV", "methods_and_checks": ["Plane-wave PAW DFT on slabs in the DFT code, with no zero-point terms. A learned potential proposed the structures, r²SCAN+rVV10 converged them, and any other method is a single point on those. This sort of step missed our check against measurements. Against 10 barriers from the gas to the dissociation of H₂, CH₄ and NH₃ on elemental metals, derived from experiments, r²SCAN+rVV10 was off by 0.34 eV on average (55% of their mean size), and too low in 9. Of 24 differences over 0.3 eV between those cases, r²SCAN+rVV10 had the right sign in 24, and was off by 0.26 eV (35%) on average. Most of the references are for a rigid face, where ours relaxes. That of H₂ on Ru is on the way in from the gas, where ours is a later saddle. No precursor was checked. RPBE has no dispersion term, so can put a state that dispersion binds, as it does a large adsorbed molecule, far too high. The methods' agreement is therefore also counted without it."], "members": [{"member": "SiCl₄", "note": "Its own record lists a doubt.", "r²SCAN+rVV10": -0.77, "rev-vdW-DF2": -0.65, "RPBE": 0.54}, {"member": "SiH₂Cl₂", "note": "Its own record lists a doubt.", "r²SCAN+rVV10": -2.87, "rev-vdW-DF2": -2.57, "RPBE": -1.64}], "agreement": {"margin": 0.03, "all methods but RPBE": {"on_each_member's_sign": {"agree": 2, "disagree": 0}, "on_each_pair's_order": {"agree": 1, "disagree": 0}}, "all methods": {"on_each_member's_sign": {"agree": 1, "disagree": 1}, "on_each_pair's_order": {"agree": 1, "disagree": 0}}, "rev-vdW-DF2 against r²SCAN+rVV10": {"on_each_member's_sign": {"agree": 2, "disagree": 0}, "on_each_pair's_order": {"agree": 1, "disagree": 0}, "mean_difference": 0.21, "mean_absolute_difference_as_percent_of_the_mean_size": 11.5, "mean_absolute_difference_in_changes_between_members_as_percent_of_their_mean_size": 8.6}, "RPBE against r²SCAN+rVV10": {"on_each_member's_sign": {"agree": 1, "disagree": 1}, "on_each_pair's_order": {"agree": 1, "disagree": 0}, "mean_difference": 1.27, "mean_absolute_difference_as_percent_of_the_mean_size": 69.8, "mean_absolute_difference_in_changes_between_members_as_percent_of_their_mean_size": 3.8}}}, {"quantity": "the reaction energy, in eV", "methods_and_checks": ["Plane-wave PAW DFT on slabs in the DFT code, with no zero-point terms. A learned potential proposed the structures, r²SCAN+rVV10 converged them, and any other method is a single point on those. This sort of step missed our check against measurements. Against 10 barriers from the gas to the dissociation of H₂, CH₄ and NH₃ on elemental metals, derived from experiments, r²SCAN+rVV10 was off by 0.34 eV on average (55% of their mean size), and too low in 9. Of 24 differences over 0.3 eV between those cases, r²SCAN+rVV10 had the right sign in 24, and was off by 0.26 eV (35%) on average. Most of the references are for a rigid face, where ours relaxes. That of H₂ on Ru is on the way in from the gas, where ours is a later saddle. No precursor was checked. RPBE has no dispersion term, so can put a state that dispersion binds, as it does a large adsorbed molecule, far too high. The methods' agreement is therefore also counted without it."], "members": [{"member": "SiCl₄", "note": "Its own record lists a doubt.", "r²SCAN+rVV10": -3.75, "rev-vdW-DF2": -3.54, "RPBE": -2.01}, {"member": "SiH₂Cl₂", "note": "Its own record lists a doubt.", "r²SCAN+rVV10": -3.9, "rev-vdW-DF2": -3.51, "RPBE": -2.5}], "agreement": {"margin": 0.03, "all methods but RPBE": {"on_each_member's_sign": {"agree": 2, "disagree": 0}, "on_each_pair's_order": {"agree": 0, "disagree": 0, "too_close_to_tell": 1}}, "all methods": {"on_each_member's_sign": {"agree": 2, "disagree": 0}, "on_each_pair's_order": {"agree": 0, "disagree": 0, "too_close_to_tell": 1}}, "rev-vdW-DF2 against r²SCAN+rVV10": {"on_each_member's_sign": {"agree": 2, "disagree": 0}, "on_each_pair's_order": {"agree": 0, "disagree": 0, "too_close_to_tell": 1}, "mean_difference": 0.3, "mean_absolute_difference_as_percent_of_the_mean_size": 7.8, "mean_absolute_difference_in_changes_between_members_as_percent_of_their_mean_size": 120.0}, "RPBE against r²SCAN+rVV10": {"on_each_member's_sign": {"agree": 2, "disagree": 0}, "on_each_pair's_order": {"agree": 1, "disagree": 0}, "mean_difference": 1.57, "mean_absolute_difference_as_percent_of_the_mean_size": 41.0, "mean_absolute_difference_in_changes_between_members_as_percent_of_their_mean_size": 226.7}}}]}